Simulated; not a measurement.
{"formula": "CsIrV2O8", "space_group": "P-3", "property": "band gap", "method": {"name": "HSE06, without phonons or spin–orbit coupling", "program": "dft", "known_error": "In our one test on a magnet of a 4d or 5d metal HSE06's gap was about 2 eV wider than the measured one, and in 44 magnetic insulators of 3d metals it missed by 0.7 eV on average."}, "notes": ["The least direct gap is taken within one spin.", "HSE06's band edges were sought on its k-mesh, at points where the ground state's bands lie at or near their edges, and where its own levels pointed to a narrower gap. So a place that symmetry doesn't fix is usually taken from those bands, and is only rough.", "HSE06 with spin–orbit coupling isn't set up here for magnets.", "Spin–orbit coupling, which is left out, may change this gap.", "An atomic sphere holds only a third to three quarters of a 4d or 5d ion's spin.", "Coordinates of k are in the reciprocal axes of the conventional cell.", "The remaining notes are on the crystal's structure and ground state.", "Without a U, r²SCAN can turn an insulating oxide or halide with moments into a metal.", "The magnetic orders were compared without spin–orbit coupling, which is strong on Ir, and can change which is lowest.", "r²SCAN can give a metal moments that are too large, or that the real one lacks, and can choose the wrong order."], "caution": "Some of these results are doubtful; see the notes after them.", "structure": {"cell": {"a": 5.436, "c": 8.242}, "sites": [["Cs", "1a", 0, 0, 0], ["Ir", "1b", 0, 0, 0.5], ["V", "2d", "1/3", "2/3", 0.2984], ["O", "2d", "1/3", "2/3", 0.1018], ["O", "6g", 0.0969, 0.3225, 0.3635]], "relaxed_in": "r²SCAN", "starting_structure": "a calculated one from the Alexandria database"}, "values": {"band_gap_eV": 0.45, "gap_type": "indirect", "valence_top_at": "near k = (0.52, −0.26, 0.19)", "conduction_bottom_at": "Γ", "least_direct_gap_eV": 0.87, "least_direct_gap_at": "near k = (0.38, −0.17, 0.15)", "band_gap_with_spin_orbit_eV": null, "sizes_of_the_largest_moments_within_atomic_spheres_μB": {"Ir": 0.85}}, "ground_state": {"method": "r²SCAN", "program": "dft", "energy_above_hull_meV_per_atom": 54, "band_gap_eV": 0.0, "band_gap_with_spin_orbit_eV": 0.0, "magnetic_order": "ferromagnetic", "kind_of_order_is_decided_in_this_method": false}, "notes_on_the_results": {"notes": ["Both edges belong to the minority spin.", "HSE06's state is the lower of two that were found with the d or f orbitals filled differently, by 7 meV per atom.", "HSE06 can hold up moments and open a false gap in a compound of a 4d or 5d metal that is really a metal, as many ruthenates and molybdates are.", "The remaining notes are on the crystal's structure and ground state.", "The magnetic order is undecided, since the lowest states are too close to rank with confidence.", "The Ir ions lie on a symmetry axis and, by a rough count from the net moment, may have their d level partly filled, and no run started from a Jahn–Teller distortion that alternates from ion to ion. So r²SCAN could have missed a gap that needs such a distortion, or an order of the orbitals or charges."]}, "run_times": {"this_property": ["HSE06 single point with band energies (12 atoms, 81 k-points, bands at 7 k-points, spin-polarised): 2.7 min on 16 vCPUs (AMD EPYC).", "PBEsol+U single point (12 atoms, 18 k-points, spin-polarised): 11 s on 4 vCPUs (Intel Xeon).", "PBEsol+U search for the lowest filling of the orbitals (12 atoms, 18 k-points, spin-polarised, light settings): 1.8 min on 4 vCPUs (Intel Xeon).", "PBEsol+U single point, 4 runs (12 atoms, 18 k-points, spin-polarised): 11 to 13 s each on 4 vCPUs (Intel Xeon), summing to 48 s.", "HSE06 single point with band energies, 4 runs (12 atoms, 81 k-points, spin-polarised): from 61 s (bands at 15 k-points) to 3.0 min (bands at 14 k-points) on 16 vCPUs, summing to 8.2 min.", "Together these used 3.1 vCPU-hours."]}}